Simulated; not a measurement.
{"title": "The resistivity that dilute Os adds to Mo", "method": "Plane-wave PAW DFT in our DFT code, at 570 eV with a Fermi–Dirac smearing of 0.1 eV. In a small cell of 64 sites, r²SCAN relaxed each defect from one or more shaken starts with no symmetry, and the lowest end was searched for lower electronic and magnetic states in each functional but LAK, which is run without spin, and only where r²SCAN finds no moment. A moment that gains under 0.01 eV is dropped. That form, and up to two within 0.2 eV of it, were then relaxed with their symmetry held in a large cell of 216 sites at the crystal's own lattice, which chose between them. The resistivity is that of a lone defect in the infinite metal, to all orders in the large cell's self-consistent potential (on 4×4×4 k-points), and is averaged over its equivalent sites and orientations. One at.% is one defect for each 100 of the crystal's atoms. PBEsol, RPBE and LAK take the same structure, scaled to their own volume of the crystal. It's the cold, dilute limit, with no phonons, clusters or Kondo effect, and with no spin–orbit coupling unless that is named.", "our tests": "In our r²SCAN tests on about ten symmetric defects in six good metals, a denser mesh or a smearing of 0.04 eV changed the resistivity by at most 2%, and a cell of half the size by at most 4% (or 5% for one very weak scatterer). On 28 impurities' places, about twice as many fresh starts of the same kinds found nothing lower by more than about 0.01 eV, but other kinds of start often did. The functionals' spread is no bound on the error. Where H, B, C, N, O, F, P, S, Cl or Ar stands for a host atom, it was also searched from farther off that site. That found a lower form or pair at about one site in five, as their records say. Other guests had that search only in a few roomy hosts. About 600 of the searched sites also had a wider search in VASP, which led to a still lower form or pair at about 4% of them, so some of the rest probably have one too.", "lab check": "This method passed its lab check on elemental metals. The main method differed from the measured residual resistivities of 67 solutes and vacancies, in 12 elemental metals, by 30% on average, where our limit for passing is 35%. The 6 vacancies were off by a factor of 1.6 on average (5 too high), and the 12 solutes in cobalt by a factor of 1.6 on average (11 too low). The worst was a magnetic solute, too low by a factor of 4.9 in r²SCAN, but within a quarter in three other functionals. The main method differed from 6 less certain values, among them Ru's only two, by a factor of 2.3 on average. We found no measurement for Rh, Ir or a compound.", "host": {"formula": "Mo", "structure": "bcc", "space group": "Im-3m (229)", "a, b and c in r²SCAN, Å": [3.151, 3.151, 3.151]}, "defects": [{"defect": "Os on the Mo site", "the added resistivity in the dilute limit, in µΩ·cm per at.%, as a mean over directions": {"r²SCAN": 1.39, "PBEsol": 1.32, "RPBE": 1.37, "LAK": 1.46}, "the methods' range, as % of their mean": 10, "that resistivity from the small cell, in r²SCAN": {"relaxed": 1.4, "with the host's atoms left on their sites": 1.16, "relaxed, with spin–orbit coupling": 1.57}, "the relaxed defect, in r²SCAN": {"nearest atoms' distances from it, Å (and those of their sites in the perfect crystal)": ["8 Mo at 2.74 (2.73)", "6 Mo at 3.12 (3.15)"], "largest move of a host atom, Å": 0.03, "swelling of the crystal at a fixed number of sites, Å³, from the stress": -1.5, "Bader charge, e": -1.22}, "search": {"starts": 1}}], "series": ["The resistivity of Os in place of an atom in conductors for wiring", "The resistivity of foreign atoms on the Mo site of Mo"], "structures, in r²SCAN": {"crystal": {"primitive vectors, Å": [[-1.5755, 1.5755, 1.5755], [1.5755, -1.5755, 1.5755], [1.5755, 1.5755, -1.5755]], "atoms, Å": ["Mo 0 0 0"], "supercell, in primitive vectors": [[6, 0, 0], [0, 6, 0], [0, 0, 6]]}, "Os on the Mo site": {"place in the crystal, Å": [0.0, 0.0, 0.0], "nearest atoms, from there": ["Os 0 0 0", "Mo 1.582 1.582 -1.582", "Mo -1.582 -1.582 1.582", "Mo 1.582 -1.582 1.582", "Mo -1.582 1.582 -1.582", "Mo -1.582 1.582 1.582", "Mo 1.582 1.582 1.582", "Mo 1.582 -1.582 -1.582", "Mo -1.582 -1.582 -1.582", "Mo 3.125 0 0", "Mo -3.125 0 0", "Mo 0 3.125 0", "Mo 0 0 3.125", "Mo 0 -3.125 0", "Mo 0 0 -3.125", "Mo 0 -3.148 3.148", "Mo 0 3.148 -3.148", "Mo -3.148 0 3.148", "Mo 3.148 3.148 0", "Mo 3.148 0 3.148", "Mo -3.148 3.148 0", "Mo 0 3.148 3.148", "Mo 0 -3.148 -3.148", "Mo 3.148 0 -3.148", "Mo 3.148 -3.148 0", "Mo -3.148 0 -3.148", "Mo -3.148 -3.148 0"]}}, "run_times": ["r²SCAN relaxation of the perfect crystal in our DFT code (1 atoms): 5 s on 8 vCPUs (AMD EPYC).", "r²SCAN relaxations from several starts, without symmetry, in our DFT code (64 atoms): 1,627 s on 16 vCPUs (AMD EPYC 9755).", "r²SCAN search for lower electronic states in our DFT code (64 atoms): 1,242 s on 16 vCPUs (Intel Xeon 6975P-C).", "PBEsol stresses of the perfect crystal, for its volume, in our DFT code (1 atoms): 10 s on 8 vCPUs (AMD EPYC).", "PBEsol search for lower electronic states in our DFT code (64 atoms): 277 s on 16 vCPUs (AMD EPYC 9755).", "RPBE stresses of the perfect crystal, for its volume, in our DFT code (1 atoms): 6 s on 8 vCPUs (AMD EPYC).", "RPBE search for lower electronic states in our DFT code (64 atoms): 297 s on 16 vCPUs (Intel Xeon 6975P-C).", "r²SCAN relaxation in our DFT code (216 atoms): 415 s on 16 vCPUs (Intel Xeon).", "r²SCAN residual resistivity in our DFT code, 3 runs (64 to 216 atoms): 78 to 373 s each on 16 vCPUs (AMD EPYC, Intel Xeon).", "PBEsol residual resistivity in our DFT code (216 atoms): 631 s on 16 vCPUs (Intel Xeon 6975P-C).", "RPBE residual resistivity in our DFT code, in which at least one calculation stopped for want of memory: 931 s on 16 vCPUs (Intel Xeon).", "RPBE residual resistivity in our DFT code (216 atoms): 24 s on one H100.", "LAK stresses of the perfect crystal, for its volume, in our DFT code (1 atoms): 7 s on 8 vCPUs (AMD EPYC).", "LAK residual resistivity in our DFT code, in which at least one calculation stopped for want of memory: 303 s on 16 vCPUs (Intel Xeon).", "LAK residual resistivity in our DFT code (216 atoms): 28 s on one H100.", "r²SCAN+SOC residual resistivity in our DFT code (64 atoms): 372 s on 16 vCPUs (AMD EPYC).", "r²SCAN single point on the perfect supercell in our DFT code, 2 runs (64 to 216 atoms): 11 to 58 s each on 16 vCPUs (AMD EPYC).", "PBEsol single point on the perfect supercell in our DFT code (216 atoms): 51 s on 16 vCPUs (AMD EPYC).", "RPBE single point on the perfect supercell in our DFT code (216 atoms): 58 s on 16 vCPUs (AMD EPYC).", "r²SCAN stresses of the perfect crystal, for its volume, in our DFT code (1 atoms): 6 s on 8 vCPUs (AMD EPYC)."]}